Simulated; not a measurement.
{"formula": "Li2Te", "space_group": "Fm-3m", "property": "dielectric response", "method": {"name": "r²SCAN perturbation theory, at 0 K", "program": "dft", "known_error": "In our tests against measurements, in r²SCAN, electronic permittivities of main-group and closed-shell compounds were typically 4% too high (65 crystals), and static ones under 20 were 4% off (85, mostly measured at room temperature)."}, "notes": ["The indices and the reflectance, at normal incidence, hold well below the gap and above the vibrations, and the polarisability is by Clausius and Mossotti's relation.", "The listed frequencies are harmonic, at Γ and transverse, with each degenerate set given once. Stability away from Γ wasn't calculated.", "The values leave out spin–orbit coupling.", "The remaining notes are on the crystal's structure and ground state.", "The gap in r²SCAN is typically 20 to 30% too narrow, by our tests.", "With spin–orbit coupling a gap in r²SCAN is usually too narrow, so it needn't be nearer the real one than the gap without."], "caution": "Some of these results are doubtful; see the notes after them.", "structure": {"cell": {"a": 6.512}, "sites": [["Li", "8c", 0.25, 0.25, 0.25], ["Te", "4a", 0, 0, 0]], "relaxed_in": "r²SCAN", "starting_structure": "a measured one from the Crystallography Open Database"}, "values": {"static_permittivity": 8.11, "electronic_permittivity": 4.56, "ionic_permittivity": 3.55, "refractive_index": 2.14, "principal_refractive_indices": [2.135, 2.135, 2.135], "birefringence": 0.0, "reflectance_below_the_gap": 0.131, "electronic_polarisability_Å3_per_formula_unit": 8.94, "static_permittivity_tensor": [[8.11, 0, 0], [0, 8.11, 0], [0, 0, 8.11]], "electronic_permittivity_tensor": [[4.56, 0, 0], [0, 4.56, 0], [0, 0, 4.56]], "born_charges_e": [{"site": "Li", "mean": 0.99}, {"site": "Te", "mean": -1.98}], "infrared_active_frequencies_cm-1": [251], "permittivity_that_each_adds": [3.55], "other_optical_frequencies_cm-1": [301], "highest_polar_longitudinal_frequency_cm-1": 334}, "ground_state": {"method": "r²SCAN", "program": "dft", "energy_above_hull_meV_per_atom": 0, "magnetic_order": "none"}, "notes_on_the_results": {"notes": ["The k-mesh may be coarse for the vibrations. It wasn't refined further, since a small error in their forces would change the static permittivity by under 4%.", "The ions' part of the static permittivity comes from the vibration at 251 cm⁻¹, whose kinetic energy is 90% Li.", "The lowest optical vibration's kinetic energy is 90% Li, and the highest one's 100% Li.", "The structure's symmetry forbids piezoelectricity.", "The remaining notes are on the crystal's structure and ground state.", "Learned potentials relaxed some other structures of this formula and put them higher, and DFT didn't calculate them, so one may still be lower."]}, "run_times": {"this_property": ["r²SCAN DFPT Γ-point phonons, permittivity and Born charges with their ground state (3 atoms, 5×5×5 k-mesh, further k-points of its own for the field's response): 8 s on 4 vCPUs (Intel Xeon Platinum 8488C)."]}}